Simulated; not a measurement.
{"title": "Co-reactant's ligand exchange, on α-cristobalite SiO₂(101) with 4.9 single silanols per nm²: first W(NtBu)₂(NMe₂)₂ binds at O–H and loses NMe₂ as HNMe₂; and in this step H₂O replaces the grafted group's NMe₂ with OH, releasing HNMe₂", "sort": "co-reactant's ligand exchange", "process": "Steps of this sort occur in a co-reactant's half-cycle of atomic layer deposition. These molecules and this surface are one of many combinations that were calculated for comparison, and need not be a working process.", "equation": "O–W(NtBu)₂(NMe₂)* + H₂O → O–W(NtBu)₂(OH)* + HNMe₂", "notation": "A star marks what is bound to the surface. The atoms before a grafted atom count the surface's hydrogens that its ligands have taken, and it may be bonded to more. NtBu is tert-butylimido and NMe₂ is dimethylamido.", "surface": "α-cristobalite SiO₂(101) with 4.9 single silanols per nm², carrying the product of O–H* + W(NtBu)₂(NMe₂)₂ → O–W(NtBu)₂(NMe₂)* + HNMe₂. Its W atom is bonded to one O of the face's own", "molecules": ["W(NtBu)₂(NMe₂)₂, bis(tert-butylimido)bis(dimethylamido)tungsten (BTBMW)", "H₂O, water", "HNMe₂, dimethylamine"], "series": [{"series": "on several surfaces: first W(NtBu)₂(NMe₂)₂ binds at X–H and loses NMe₂ as HNMe₂; and in this step H₂O replaces the grafted group's NMe₂ with OH, releasing HNMe₂", "what_changes": "the surface", "here": "α-cristobalite SiO₂(101) with 4.9 single silanols per nm²"}, {"series": "on α-cristobalite SiO₂(101) with 4.9 single silanols per nm²: first M(NtBu)₂(NMe₂)₂ binds at O–H and loses NMe₂ as HNMe₂; and in this step H₂O replaces the grafted group's NMe₂ with OH, releasing HNMe₂", "what_changes": "the central atom M", "here": "W"}, {"series": "on α-cristobalite SiO₂(101) with 4.9 single silanols per nm²: first W(NtBu)₂(NMe₂)₂ binds at O–H and loses NMe₂ as HNMe₂; and in this step HY replaces the grafted group's NMe₂ with Y, releasing HNMe₂", "what_changes": "the molecule HY", "here": "H₂O"}, {"series": "on α-cristobalite SiO₂(101) with 4.9 single silanols per nm²: first W(NtBu)₂(NMe₂)₂ binds at O–H and loses NMe₂ as HNMe₂; and in this step H₂O replaces the grafted group's NMe₂ with OH, releasing HNMe₂, with or without a helper, whose own adsorption counts in energies from the gas", "what_changes": "the helping molecule", "here": "none"}], "method": {"slab": "The slab was cut from the bulk crystal, with two sheets of tetrahedra. Its lowest layers are held at the bulk's places, and their cut bonds are capped with H. Its top was annealed with the learned potential PET-MAD-S 1.6, and r²SCAN+rVV10 then chose among several forms. The cell has r²SCAN+rVV10's own lattice constants. For this record DFT relaxed all but the 40 held atoms of the slab's 149 (WSi₃₂C₁₀H₃₉N₃O₆₄), in a periodic cell of 12.86 by 12.86 Å at 99° (1.63 nm²) that is 27.5 Å high.", "dft": "Plane-wave PAW DFT in our DFT code, with a cutoff of 540 eV (around which the plane waves fade out), the Γ point alone, Gaussian smearing of 0.01 eV and a dipole correction. Each gas is one molecule in a box, at the same cutoff. Structures were converged on r²SCAN+rVV10's own forces, to 0.03 eV/Å unless a doubt says otherwise, by our optimiser, in which a learned potential only chooses the next point. Each energy is then a single point with a search for lower electronic states, magnetic ones included. The values in HSE06-D3(BJ), rev-vdW-DF2, RPBE and ωB97M-V are such single points on r²SCAN+rVV10's structures, and not those methods' own minima or saddles. RPBE has no dispersion term, so can put a state that dispersion binds, as it does a large adsorbed molecule, far too high.", "search": "Paths were searched with the potential PET-MAD (PET-MAD-S 1.6, learned from r²SCAN without spin), with D3(BJ) added. From 3 choices of reacting atoms it relaxed 219 poses with the bonds half made, tried to climb from 32 of them to saddles, and drove the bonds from 20 other starts, and found 47 paths, repeats included. The choices were of these sorts: at the grafted W, with the molecule's hydrogen going straight to the NMe₂; at the grafted W, with the molecule's proton passed on by an OH bonded to one Si. A second learned potential made 157 further searches for saddles and relaxed 200 poses of the adsorbed gas. 5 of the lowest paths were then tried in DFT. The record gives one that runs downhill from the gas if there is one, and otherwise the lowest, preferring those without side reactions. Each saddle has a negative curvature in DFT, and was followed down on both sides. A lower path, or another reaction altogether, may exist. Any barrier between the gas and the path's start wasn't searched for in DFT.", "zero_point_terms": "They are harmonic, from the vibrations of 19 atoms at and around the reacting bonds, with all the others held. Each is for r²SCAN+rVV10's own states, and needn't suit a method whose value is between others.", "warnings": "The optimiser's points go through the program's interface for dynamics, which can warn of a trajectory's energy whenever the search jumps to an unrelated structure. A real change of electronic state at a given structure shows against its single point, and is then listed as a doubt."}, "known_errors": ["This sort of step missed our check against measurements. Against 4 measured apparent activation energies, of silanes with silica's OH and of water with Al–CH₃, with zero-point terms added, r²SCAN+rVV10 was off by 0.27 eV on average (31% of their mean size), and too low in 2. On the same structures the error was 0.26 eV (30%) in HSE06-D3(BJ), 0.28 eV (33%) in rev-vdW-DF2, 0.48 eV (56%) in RPBE. Of 5 differences over 0.3 eV between those cases, r²SCAN+rVV10 had the right sign in 3, and was off by 0.45 eV (55%) on average. One reference was measured in supercritical CO₂, and one is our slope through two measured rates. No barrier of a metal precursor, or on a nitride, was checked. As a rough test of energies, one molecule's ligand exchanges in r²SCAN+rVV10 released this share of a whole cycle's measured heat, which includes the film's condensation: 72% for Al₂O₃.", "In 97 random steps of this kind, searched with one potential, a second search with twice the tries found a path more than 0.1 eV lower, or one with no barrier, in 16, where barriers averaged 0.9 eV. Three slower ones hadn't ended, and neither search can find a mechanism that wasn't among its routes.", "On our structures, mostly of non-metals, VASP's single points repeated 133 of r²SCAN+rVV10's barriers to 0.008 eV on average (1% of their mean size), and 159 reaction energies to 0.012 eV (1%). A finer k-mesh moved such values by under 0.01 eV on average (under 1%), and by 0.17 eV at most.", "Energies are electronic ones, extrapolated to no smearing, with no zero-point, thermal or entropy terms and no spin–orbit coupling. They hold for this slab and coverage, and the slab's size wasn't varied for this case."], "reacting_bonds": {"site_and_mechanism": "at the grafted W, with the molecule's proton passed on by an OH bonded to one Si", "bonds_to_form": ["W112–O150", "H151–O105", "H109–N142"], "bonds_to_break": ["O150–H151", "O105–H109"], "bonds_free_to_break_or_stay": ["W112–N142"]}, "outcome": "One saddle was found on the path. The path's largest rise is from the path's end to the products apart.", "values": [{"quantity": "barrier", "definition": "The energy of the saddle less that of the adsorbed complex. The path itself starts 0.33 eV above the latter, and no barrier between those two was calculated.", "eV": {"r²SCAN+rVV10": 0.52, "HSE06-D3(BJ)": 0.67, "rev-vdW-DF2": 0.57, "RPBE": 0.86, "ωB97M-V": 0.63}, "agreement": "The slab's 4 methods with dispersion span 0.15 eV, or 29% of r²SCAN+rVV10's value.", "zero_point_term_to_add_eV": {"r²SCAN+rVV10": -0.05}}, {"quantity": "saddle's energy from the gas", "definition": "The energy of the saddle less that of the reactants apart. It's negative where the saddle lies below the gas's level.", "eV": {"r²SCAN+rVV10": -0.24, "HSE06-D3(BJ)": -0.06, "rev-vdW-DF2": -0.13, "RPBE": 0.57, "ωB97M-V": -0.04}, "agreement": "The slab's 4 methods with dispersion agree on the sign, and span 0.20 eV, or 83% of r²SCAN+rVV10's value. RPBE, without dispersion, has the opposite sign to r²SCAN+rVV10.", "zero_point_term_to_add_eV": {"r²SCAN+rVV10": 0.05}}, {"quantity": "reverse barrier", "definition": "The energy of the saddle less that of the path's end.", "eV": {"r²SCAN+rVV10": 0.6, "HSE06-D3(BJ)": 0.64, "rev-vdW-DF2": 0.54, "RPBE": 0.68, "ωB97M-V": 0.79}, "agreement": "The slab's 4 methods with dispersion span 0.25 eV, or 42% of r²SCAN+rVV10's value.", "zero_point_term_to_add_eV": {"r²SCAN+rVV10": -0.17}}, {"quantity": "largest rise", "definition": "Each method's own largest rise from one state to a later one, between the reactants and the products, among the states that it calculated. In r²SCAN+rVV10 it's from the path's end to the products apart.", "eV": {"r²SCAN+rVV10": 0.92, "HSE06-D3(BJ)": 0.91, "rev-vdW-DF2": 0.86, "RPBE": 0.86, "ωB97M-V": 0.93}, "agreement": "The slab's 4 methods with dispersion span 0.07 eV, or 8% of r²SCAN+rVV10's value.", "zero_point_term_to_add_eV": {"r²SCAN+rVV10": -0.14}}, {"quantity": "adsorption energy", "definition": "The energy of the adsorbed complex less that of the reactants apart. It's negative where the gas binds, before it reacts. Only places near the reacting sites were searched.", "eV": {"r²SCAN+rVV10": -0.76, "HSE06-D3(BJ)": -0.73, "rev-vdW-DF2": -0.7, "RPBE": -0.29, "ωB97M-V": -0.67}, "agreement": "The slab's 4 methods with dispersion agree on the sign, and span 0.09 eV, or 12% of r²SCAN+rVV10's value. RPBE, without dispersion, has the same sign as r²SCAN+rVV10.", "zero_point_term_to_add_eV": {"r²SCAN+rVV10": 0.1}}, {"quantity": "reaction energy", "definition": "The energy of the products apart less that of the reactants apart. It's negative where the step releases energy. The surface after was relaxed from this path's end, and may not be in its lowest form.", "eV": {"r²SCAN+rVV10": 0.07, "HSE06-D3(BJ)": 0.18, "rev-vdW-DF2": 0.17, "RPBE": -0.04, "ωB97M-V": 0.1}, "agreement": "The slab's 4 methods with dispersion agree on the sign, and span 0.11 eV. RPBE, without dispersion, has the opposite sign to r²SCAN+rVV10.", "zero_point_term_to_add_eV": {"r²SCAN+rVV10": 0.09}}, {"quantity": "reaction energy to the lowest product found", "definition": "The same equation's energy, to the lowest product of a separate search over sites and conformers, which a learned potential proposed and DFT relaxed. No path to that product was calculated. This case's series take this value. Its route or site, before it relaxed: at the grafted W, with the molecule's proton passed on by an OH bonded to one Si. In it O105 is bonded to H151 and Si82; W112 is bonded to N117, N131, O98 and O150; O150 is bonded to H152 and W112; H151 is bonded to O105.", "eV": {"r²SCAN+rVV10": -0.03, "HSE06-D3(BJ)": 0.02, "rev-vdW-DF2": 0.02, "RPBE": -0.41, "ωB97M-V": -0.03}, "agreement": "The slab's 4 methods with dispersion lie on both sides of zero, and span 0.05 eV."}, {"quantity": "reaction energy before anything leaves", "definition": "The energy of the path's end less that of the reactants apart.", "eV": {"r²SCAN+rVV10": -0.85, "HSE06-D3(BJ)": -0.7, "rev-vdW-DF2": -0.67, "RPBE": -0.12, "ωB97M-V": -0.83}, "agreement": "The slab's 4 methods with dispersion agree on the sign, and span 0.18 eV, or 21% of r²SCAN+rVV10's value. RPBE, without dispersion, has the same sign as r²SCAN+rVV10.", "zero_point_term_to_add_eV": {"r²SCAN+rVV10": 0.23}}, {"quantity": "desorption energy of what leaves", "definition": "The energy of the products apart less that of the path's end. It includes the surface's relaxation afterwards, and no barrier to it was searched for.", "eV": {"r²SCAN+rVV10": 0.92, "HSE06-D3(BJ)": 0.88, "rev-vdW-DF2": 0.83, "RPBE": 0.08, "ωB97M-V": 0.93}, "agreement": "The slab's 4 methods with dispersion agree on the sign, and span 0.10 eV, or 11% of r²SCAN+rVV10's value. RPBE, without dispersion, has the same sign as r²SCAN+rVV10.", "zero_point_term_to_add_eV": {"r²SCAN+rVV10": -0.14}}], "rate_constants": {"about": "log₁₀ of rates in s⁻¹ over one saddle at one site, by harmonic transition-state theory. Each takes its method's energies, and r²SCAN+rVV10's quantum vibrations of the atoms that the zero-point terms cover, with those under 50 cm⁻¹ raised to that. The spread is that of the methods with dispersion. It isn't the whole error, since tunnelling, other paths, anharmonic motion and the other atoms' entropy are left out. None is given where a barrier is too low for the theory, or from a molecule that the method binds by under 3kT. They haven't been checked against measurements, and aren't rates of growth or etching.", "tables": [{"of": "From the gas over the saddle. It's for a free site and an ideal gas at 1 Torr, and holds while adsorbed molecules mostly desorb again. None is given where they would mostly fill the site. The products lie above this saddle, so the whole step can be far slower.", "rates": [{"celsius": 100, "log10_per_second": {"r²SCAN+rVV10": 4.2, "HSE06-D3(BJ)": 1.7, "rev-vdW-DF2": 2.7, "RPBE": -6.8, "ωB97M-V": 1.4}, "spread_in_decades": 2.8}, {"celsius": 200, "log10_per_second": {"r²SCAN+rVV10": 3.5, "HSE06-D3(BJ)": 1.6, "rev-vdW-DF2": 2.3, "RPBE": -5.1, "ωB97M-V": 1.3}, "spread_in_decades": 2.2}, {"celsius": 300, "log10_per_second": {"r²SCAN+rVV10": 3.1, "HSE06-D3(BJ)": 1.5, "rev-vdW-DF2": 2.1, "RPBE": -4.1, "ωB97M-V": 1.2}, "spread_in_decades": 1.9}, {"celsius": 400, "log10_per_second": {"r²SCAN+rVV10": 2.8, "HSE06-D3(BJ)": 1.4, "rev-vdW-DF2": 1.9, "RPBE": -3.3, "ωB97M-V": 1.2}, "spread_in_decades": 1.6}]}, {"of": "From the adsorbed complex over the saddle. The molecule can desorb instead, so this doesn't rank gases by how readily they react. The products lie above this saddle, so the whole step can be far slower.", "rates": [{"celsius": 100, "log10_per_second": {"r²SCAN+rVV10": 5.7, "HSE06-D3(BJ)": 3.6, "rev-vdW-DF2": 5.0, "RPBE": 1.0, "ωB97M-V": 4.1}, "spread_in_decades": 2.1}, {"celsius": 200, "log10_per_second": {"r²SCAN+rVV10": 7.0, "HSE06-D3(BJ)": 5.3, "rev-vdW-DF2": 6.4, "RPBE": 3.3, "ωB97M-V": 5.7}, "spread_in_decades": 1.7}, {"celsius": 300, "log10_per_second": {"r²SCAN+rVV10": 7.8, "HSE06-D3(BJ)": 6.4, "rev-vdW-DF2": 7.3, "RPBE": 4.8, "ωB97M-V": 6.8}, "spread_in_decades": 1.4}, {"celsius": 400, "log10_per_second": {"r²SCAN+rVV10": 8.4, "HSE06-D3(BJ)": 7.2, "rev-vdW-DF2": 8.0, "RPBE": 5.8, "ωB97M-V": 7.5}, "spread_in_decades": 1.2}]}, {"of": "Backwards from the path's end over the saddle. The molecule can desorb instead, so this doesn't rank gases by how readily they react.", "rates": [{"celsius": 100, "log10_per_second": {"r²SCAN+rVV10": 6.8, "HSE06-D3(BJ)": 6.4, "rev-vdW-DF2": 7.7, "RPBE": null, "ωB97M-V": 4.3}, "spread_in_decades": 3.4}, {"celsius": 200, "log10_per_second": {"r²SCAN+rVV10": 8.1, "HSE06-D3(BJ)": 7.8, "rev-vdW-DF2": 8.8, "RPBE": null, "ωB97M-V": 6.1}, "spread_in_decades": 2.7}, {"celsius": 300, "log10_per_second": {"r²SCAN+rVV10": 9.0, "HSE06-D3(BJ)": 8.7, "rev-vdW-DF2": 9.6, "RPBE": null, "ωB97M-V": 7.3}, "spread_in_decades": 2.3}, {"celsius": 400, "log10_per_second": {"r²SCAN+rVV10": 9.6, "HSE06-D3(BJ)": 9.3, "rev-vdW-DF2": 10.1, "RPBE": null, "ωB97M-V": 8.2}, "spread_in_decades": 1.9}]}]}, "states": {"about": "All of these are r²SCAN+rVV10's, unless a key names another method. An atom's number is its place in the cell, and a bonded neighbour is any atom within about 1.3 times the sum of the covalent radii, which at a saddle can be a mere contact. Energies count from the surface before the step, with any arriving gas far away. An imaginary wavenumber is from DFT's curvature along a direction that the optimiser's model gave, so its size is a lower limit. Stiff vibrations are the harmonic ones above 1300 cm⁻¹, of the atoms around the reacting bonds alone. A slab's gap and edges are those of the whole thin slab at its k-points, surface states and underside included, so they aren't the material's own. Where a molecule has no bound empty level, its LUMO is a state of its box. The dipole is the whole cell's, and is positive where its positive end is on top.", "in_order": [{"state": "the surface before the step", "is": "a minimum", "lengths_Å": {"H109–N142": 3.4, "O105–H109": 1.0, "W112–N142": 1.94}, "bonded_neighbours_Å": {"O105": "H109 1.00, Si82 1.62", "H109": "O105 1.00", "W112": "N131 1.75, N117 1.79, N142 1.94, O98 1.91", "N142": "C143 1.45, C141 1.46, W112 1.94"}, "bader_charges_e": {"O105": -1.51, "H109": 0.63, "W112": 2.58, "N142": -1.21}, "gap_eV": {"r²SCAN+rVV10": 4.22, "HSE06-D3(BJ)": 5.12}, "band_edges_from_the_vacuum_eV": {"r²SCAN+rVV10": {"highest_filled": -5.59, "lowest_empty": -1.37}, "HSE06-D3(BJ)": {"highest_filled": -6.17, "lowest_empty": -1.05}}, "dipole_e_Å": 0.45}, {"state": "the arriving gas", "is": "a molecule of H₂O", "lengths_Å": {"O150–H151": 0.96}, "stiff_vibrations_per_cm": [1642, 3811, 3913], "bonded_neighbours_Å": {"O150": "H151 0.96, H152 0.96", "H151": "O150 0.96"}, "bader_charges_e": {"O150": -1.13, "H151": 0.57}, "homo_lumo_gap_eV": {"r²SCAN+rVV10": 7.22, "HSE06-D3(BJ)": 7.97}}, {"state": "the adsorbed complex", "is": "a minimum off the path, the lowest that was found with the gas whole, which may lie at another site", "energy_eV": -0.76, "lengths_Å": {"O150–H151": 0.99, "H151–O105": 1.68, "O150–H111": 1.77}, "bonded_neighbours_Å": {"O105": "H109 1.00, Si82 1.62", "H111": "O107 0.98", "O150": "H152 0.96, H151 0.99", "H151": "O150 0.99"}, "bader_charges_e": {"O105": -1.5, "H111": 0.65, "O150": -1.22, "H151": 0.65, "sum over the atoms from the gas": 0.01}, "gap_eV": {"r²SCAN+rVV10": 4.14, "HSE06-D3(BJ)": 5.06}, "dipole_e_Å": 0.67}, {"state": "the path's start", "is": "a minimum", "energy_eV": -0.43, "lengths_Å": {"W112–O150": 3.14, "H151–O105": 1.77, "H109–N142": 2.43, "O150–H151": 0.98, "O105–H109": 0.97, "W112–N142": 1.96}}, {"state": "the saddle", "is": "a saddle", "energy_eV": -0.24, "lengths_Å": {"W112–O150": 2.53, "H151–O105": 1.56, "H109–N142": 1.33, "O150–H151": 1.01, "O105–H109": 1.18, "W112–N142": 2.09}, "angles_deg": {"H151–O150–W112": 100, "N142–W112–O150": 74, "O150–H151–O105": 161, "H109–O105–H151": 79, "O105–H109–N142": 168, "W112–N142–H109": 103}, "imaginary_wavenumber_per_cm": 727, "bonded_neighbours_Å": {"O105": "H109 1.18, Si82 1.59", "H109": "O105 1.18, N142 1.33", "W112": "N131 1.74, N117 1.78, N142 2.09, O98 1.90, O150 2.53", "N142": "H109 1.33, C141 1.47, C143 1.48, W112 2.09", "O150": "H152 0.97, H151 1.01, W112 2.53", "H151": "O150 1.01"}, "bader_charges_e": {"O105": -1.52, "H109": 0.59, "W112": 2.58, "N142": -1.2, "O150": -1.25, "H151": 0.64}, "gap_eV": {"r²SCAN+rVV10": 3.94, "HSE06-D3(BJ)": 4.88}, "dipole_e_Å": 0.62}, {"state": "the path's end", "is": "a minimum", "energy_eV": -0.85, "lengths_Å": {"W112–O150": 2.09, "H151–O105": 0.99, "H109–N142": 1.02, "O150–H151": 1.62, "O105–H109": 3.67, "W112–N142": 2.23}, "bonded_neighbours_Å": {"O105": "H151 0.99, Si82 1.61", "H109": "N142 1.02", "W112": "N131 1.74, N117 1.77, N142 2.23, O98 1.95, O150 2.09", "N142": "H109 1.02, C141 1.47, C143 1.48, W112 2.23", "O150": "H152 0.97, W112 2.09", "H151": "O105 0.99"}, "bader_charges_e": {"O105": -1.51, "H109": 0.41, "W112": 2.64, "N142": -1.09, "O150": -1.27, "H151": 0.64}, "gap_eV": {"r²SCAN+rVV10": 3.93, "HSE06-D3(BJ)": 4.93}, "dipole_e_Å": 0.97}, {"state": "the surface after the step", "is": "a minimum", "lengths_Å": {"W112–O150": 1.99, "H151–O105": 0.96, "O150–H151": 2.21}, "stiff_vibrations_per_cm": [3797, 3829], "bonded_neighbours_Å": {"O105": "H151 0.96, Si82 1.65", "W112": "N131 1.74, N117 1.76, O98 1.92, O150 1.99", "O150": "H152 0.96, W112 1.99", "H151": "O105 0.96"}, "bader_charges_e": {"O105": -1.44, "W112": 2.63, "O150": -1.21, "H151": 0.62}, "gap_eV": {"r²SCAN+rVV10": 4.15, "HSE06-D3(BJ)": 5.03}, "band_edges_from_the_vacuum_eV": {"r²SCAN+rVV10": {"highest_filled": -5.71, "lowest_empty": -1.57}, "HSE06-D3(BJ)": {"highest_filled": -6.3, "lowest_empty": -1.27}}, "dipole_e_Å": 0.48}, {"state": "the leaving gas", "is": "a molecule of C₂H₇N", "lengths_Å": {"H109–N142": 1.01}, "bonded_neighbours_Å": {"H109": "N142 1.01", "N142": "H109 1.01, C141 1.45, C143 1.45"}, "bader_charges_e": {"H109": 0.34, "N142": -1.03}, "homo_lumo_gap_eV": {"r²SCAN+rVV10": 5.15, "HSE06-D3(BJ)": 5.61}}]}, "structures": {"about": "Positions in Å of the reacting groups and the atoms that hold them, with the vacuum along +z. The slab is periodic in its plane, so two bonded atoms may be printed a cell apart. The minima and saddles are r²SCAN+rVV10's.", "the path's start": "Si82 3.44 2.74 12.78; O98 3.43 -1.39 13.83; O105 3.23 2.13 14.28; H109 3.97 1.67 14.70; W112 3.67 -1.53 15.75; N117 5.17 -2.40 16.10; N131 2.30 -2.35 16.44; C141 2.98 0.85 17.50; N142 3.95 0.20 16.63; C143 5.29 0.72 16.87; H144 2.92 1.92 17.27; H145 1.99 0.42 17.37; H146 3.28 0.76 18.55; H147 5.29 1.81 16.73; H148 6.02 0.28 16.19; H149 5.61 0.52 17.90; O150 1.27 0.38 15.07; H151 1.98 1.01 14.81; H152 1.24 -0.25 14.34", "the saddle": "Si82 3.46 2.72 12.87; O98 3.41 -1.47 13.78; O105 3.22 2.15 14.33; H109 3.69 1.51 15.20; W112 3.53 -1.16 15.64; N117 5.07 -1.93 16.10; N131 2.28 -1.94 16.56; C141 3.07 1.37 17.31; N142 3.95 0.78 16.28; C143 5.36 1.12 16.58; H144 3.21 2.46 17.33; H145 2.03 1.15 17.08; H146 3.31 0.97 18.30; H147 5.47 2.21 16.63; H148 6.01 0.74 15.79; H149 5.67 0.68 17.53; O150 1.60 0.28 14.87; H151 2.11 1.08 14.52; H152 1.35 -0.21 14.06", "the path's end": "Si82 3.45 2.83 12.83; O98 3.41 -1.60 13.96; O105 3.37 2.29 14.34; H109 1.30 0.59 16.86; W112 2.86 -1.21 15.79; N117 4.42 -1.33 16.61; N131 1.80 -2.51 16.24; C141 1.66 -0.37 18.62; N142 2.11 0.21 17.34; C143 3.05 1.33 17.58; H144 1.28 0.42 19.28; H145 0.87 -1.09 18.42; H146 2.49 -0.87 19.09; H147 2.56 2.11 18.17; H148 3.38 1.75 16.63; H149 3.91 0.95 18.11; O150 1.76 0.30 14.83; H151 2.73 1.55 14.51; H152 1.60 -0.03 13.94"}, "run_times": ["search for the lowest product with the learned potential PET-MAD and D3(BJ), 2 runs (152 to 159 atoms): 544 to 858 s each on 16 vCPUs (AMD EPYC, Intel Xeon).", "first guesses at the step's saddles with the learned potential PET-MAD and D3(BJ), 2 runs (152 to 159 atoms): 658 to 710 s each on 16 vCPUs (AMD EPYC).", "relaxations with a learned potential, and not DFT, 3 runs (142 to 152 atoms): 31 to 78 s each on one shared H100.", "checks of the proposed structures with the learned potential PET-MAD and D3(BJ), 3 runs (152 to 159 atoms): 83 to 491 s each on 8 vCPUs (AMD EPYC, Intel Xeon).", "r²SCAN+rVV10 relaxation in our DFT code, with the learned potential PET-MAD choosing the steps, 16 runs (112 to 152 atoms): 32 to 185 s each on 16 vCPUs (AMD EPYC, Intel Xeon).", "r²SCAN+rVV10 single point in our DFT code, with a search for lower electronic states, 19 runs (112 to 152 atoms): 43 to 210 s each on 16 vCPUs (AMD EPYC, Intel Xeon).", "r²SCAN+rVV10 relaxation of a molecule in our DFT code, with the learned potential PET-MAD choosing the steps (47 atoms): 56 s on 16 vCPUs (AMD EPYC).", "r²SCAN+rVV10 single point of a molecule in our DFT code, with a search for lower electronic states (47 atoms): 54 s on 16 vCPUs (AMD EPYC).", "search for the step's paths with the learned potential PET-MAD and D3(BJ) (152 atoms): 4,801 s on 16 vCPUs (Intel Xeon).", "searches for saddles and their ends with a learned potential, and not DFT, 3 runs (152 atoms): 28 to 352 s each on one shared H100.", "turning groups about their bonds, with no energies: 2 s on 4 vCPUs (AMD EPYC).", "r²SCAN+rVV10 relaxation of a molecule in our DFT code, with the learned potential PET-MAD choosing the steps, 3 runs (3 to 10 atoms): 12 to 35 s each on 8 vCPUs (AMD EPYC).", "r²SCAN+rVV10 single point of a molecule in our DFT code, with a search for lower electronic states, 3 runs (3 to 10 atoms): 15 to 35 s each on 8 vCPUs (AMD EPYC).", "r²SCAN+rVV10 search for saddles and their ends in our DFT code, with the learned potential PET-MAD choosing the steps (152 atoms): 1,132 s on 16 vCPUs (AMD EPYC).", "rev-vdW-DF2 single point in our DFT code, with a search for lower electronic states, 2 runs (142 to 149 atoms): 58 to 68 s each on 16 vCPUs (AMD EPYC).", "RPBE single point in our DFT code, with a search for lower electronic states, 2 runs (142 to 149 atoms): 43 to 45 s each on 16 vCPUs (AMD EPYC).", "HSE06-D3(BJ) single point in our DFT code, with a search for lower electronic states, 2 runs (142 to 149 atoms): 16 to 17 s each on one H200.", "ωB97M-V single point in our DFT code, with a search for lower electronic states, 2 runs (142 to 149 atoms): 28 to 30 s each on one H200.", "rev-vdW-DF2 single point of a molecule in our DFT code, with a search for lower electronic states, 2 runs (3 to 10 atoms): 11 to 27 s each on 8 vCPUs (AMD EPYC).", "RPBE single point of a molecule in our DFT code, with a search for lower electronic states, 2 runs (3 to 10 atoms): 6 to 12 s each on 8 vCPUs (AMD EPYC).", "HSE06-D3(BJ) single point of a molecule in our DFT code, with a search for lower electronic states, 2 runs (3 to 10 atoms): 12 to 25 s each on 8 vCPUs (AMD EPYC).", "ωB97M-V single point of a molecule in our DFT code, with a search for lower electronic states, 2 runs (3 to 10 atoms): 34 to 101 s each on 8 vCPUs (AMD EPYC, Intel Xeon).", "rev-vdW-DF2 single points on 4 structures in our DFT code, with a search for lower electronic states (152 atoms): 216 s on 16 vCPUs (AMD EPYC).", "RPBE single points on 4 structures in our DFT code, with a search for lower electronic states (152 atoms): 212 s on 16 vCPUs (AMD EPYC).", "HSE06-D3(BJ) single points on 4 structures in our DFT code, with a search for lower electronic states (152 atoms): 50 s on one H200.", "ωB97M-V single points on 4 structures in our DFT code, with a search for lower electronic states (152 atoms): 125 s on one H200.", "r²SCAN+rVV10 force constants by finite differences in our DFT code, 5 runs (142 to 152 atoms): 521 to 1,324 s each on 16 vCPUs (AMD EPYC).", "r²SCAN+rVV10 force constants by finite differences in our DFT code, 2 runs (3 to 10 atoms): 35 to 280 s each on 8 vCPUs (AMD EPYC, Intel Xeon)."]}